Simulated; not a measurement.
{"formula": "C10H8MnN6O4S2", "space_group": "P-1", "property": "one free layer's structure and bands, and the energy to peel it off the crystal", "method": {"name": "r²SCAN+rVV10, with HSE06 for the gap that is marked so", "program": "dft", "known_error": "Layers with moments or a Hubbard U are all but untested against measurement, and in our tests of r²SCAN+rVV10 on others its exfoliation energies lay within the wide scatter of measurements for three crystals and 35% under the one measurement for a fourth, the gaps of 11 monolayers were on average a fifth narrower than tunnelling spectra give on a substrate (which itself narrows them), and the ionisation energies of three dichalcogenides were within 0.15 eV of the usual values on a substrate, so that with the narrow gaps their affinities came out 0.4 to 0.6 eV too large, while wide-gap BN's ionisation energy was 1.5 eV too small. Those tests were all without HSE06."}, "notes": ["Energies are for each Å² that the layer has in the crystal.", "X lies along the layer's a, and Y along its b.", "The layer's values leave out spin–orbit coupling.", "The free layer keeps the order of spins that it has within the crystal, and no other was tried.", "The shortest contact between the crystal's layers is O–H.", "The layer was relaxed with about 14 Å of vacuum between its images, keeping its symmetry, and wasn't tested for distortions or unstable vibrations. Its cell is converged to about 0.3% by its stress, with any steps made between relaxations in fixed cells.", "The space group and the ground state are the bulk crystal's, as are the sizes of the errors in the later notes, though their warnings about the method hold for the layer too.", "The remaining notes are on the crystal's structure and ground state.", "Without a U, the gap in r²SCAN+rVV10 of a compound with moments on an open d shell can be several times too narrow.", "r²SCAN+rVV10 can choose the wrong magnetic order, or give one to a crystal that really has none."], "caution": "Some of these results are doubtful; see the notes after them.", "structure": {"free_layer": {"layer_group_in_its_standard_setting": "p2_1/b11", "cell": {"a": 11.126, "b": 12.448, "gamma": 90.0}, "columns": ["element", "x", "y", "height_Å", "moment_within_its_sphere_μB"], "atoms": [["Mn", 0.0, 0.0, 0.0, 3.91], ["Mn", 0.5, 0.5, 0.0, -3.91], ["C", 0.5007, 0.714, -1.706, -0.01], ["C", 0.9993, 0.214, -1.706, 0.01], ["C", 0.6912, 0.2397, -1.187, -0.01], ["C", 0.8088, 0.7397, -1.187, 0.01], ["C", 0.193, 0.7418, -1.175, 0.01], ["C", 0.307, 0.2418, -1.175, -0.01], ["C", 0.7434, 0.1518, -0.616, 0.01], ["C", 0.7566, 0.6518, -0.616, -0.01], ["C", 0.2452, 0.6539, -0.605, -0.01], ["C", 0.2548, 0.1539, -0.605, 0.01], ["C", 0.7452, 0.8461, 0.605, 0.01], ["C", 0.7548, 0.3461, 0.605, -0.01], ["C", 0.2434, 0.3482, 0.616, -0.01], ["C", 0.2566, 0.8482, 0.616, 0.01], ["C", 0.693, 0.7582, 1.175, -0.01], ["C", 0.807, 0.2582, 1.175, 0.01], ["C", 0.1911, 0.2604, 1.187, 0.01], ["C", 0.3089, 0.7603, 1.187, -0.01], ["C", 0.0007, 0.786, 1.706, 0.01], ["C", 0.4993, 0.286, 1.706, -0.01], ["O", 0.6428, 0.4191, -1.117, 0.01], ["O", 0.8572, 0.9191, -1.117, -0.01], ["O", 0.1446, 0.9212, -1.106, -0.01], ["O", 0.3554, 0.4212, -1.106, 0.01], ["O", 0.6446, 0.5788, 1.106, 0.01], ["O", 0.8554, 0.0788, 1.106, -0.01], ["O", 0.1428, 0.0809, 1.117, -0.01], ["O", 0.3572, 0.5809, 1.117, 0.01], ["N", 0.5005, 0.6237, -1.335, 0.01], ["N", 0.9995, 0.1237, -1.335, -0.01], ["N", 0.6962, 0.3371, -0.582, 0.01], ["N", 0.8038, 0.8371, -0.582, -0.01], ["N", 0.1981, 0.8392, -0.571, -0.01], ["N", 0.3019, 0.3392, -0.571, 0.01], ["N", 0.6981, 0.6608, 0.571, 0.01], ["N", 0.8019, 0.1608, 0.571, -0.01], ["N", 0.1962, 0.1629, 0.582, -0.01], ["N", 0.3038, 0.6629, 0.582, 0.01], ["N", 0.0005, 0.8763, 1.335, -0.01], ["N", 0.4995, 0.3763, 1.335, 0.01], ["H", 0.645, 0.2375, -2.134, 0.0], ["H", 0.855, 0.7375, -2.134, 0.0], ["H", 0.1468, 0.7397, -2.123, 0.0], ["H", 0.3532, 0.2397, -2.123, 0.0], ["H", 0.7445, 0.073, -1.071, 0.0], ["H", 0.7555, 0.573, -1.071, 0.0], ["H", 0.2462, 0.5751, -1.058, 0.0], ["H", 0.2538, 0.0751, -1.058, 0.0], ["H", 0.7462, 0.9249, 1.058, 0.0], ["H", 0.7538, 0.4249, 1.058, 0.0], ["H", 0.2445, 0.427, 1.071, 0.0], ["H", 0.2555, 0.927, 1.071, 0.0], ["H", 0.6468, 0.7603, 2.123, 0.0], ["H", 0.8532, 0.2604, 2.123, 0.0], ["H", 0.1449, 0.2625, 2.134, 0.0], ["H", 0.355, 0.7625, 2.134, 0.0], ["S", 0.501, 0.8367, -2.203, -0.01], ["S", 0.999, 0.3367, -2.203, 0.01], ["S", 0.001, 0.6633, 2.203, 0.01], ["S", 0.499, 0.1633, 2.203, -0.01]], "relaxed_in": "r²SCAN+rVV10"}, "bulk_crystal": {"cell": {"a": 6.846, "b": 7.014, "c": 8.114, "alpha": 83.77, "beta": 67.2, "gamma": 75.21}, "sites": [["Mn", "1a", 0, 0, 0], ["C", "2i", 0.1562, 0.304, 0.6821], ["C", "2i", 0.1834, 0.9079, 0.5298], ["C", "2i", 0.1976, 0.0042, 0.3715], ["C", "2i", 0.3528, 0.5405, 0.9197], ["C", "2i", 0.4293, 0.3509, 0.9654], ["O", "2i", 0.0283, 0.177, 0.1865], ["O", "2i", 0.351, 0.8714, 0.9125], ["N", "2i", 0.0144, 0.0947, 0.3412], ["N", "2i", 0.0674, 0.2241, 0.8166], ["N", "2i", 0.4238, 0.6899, 0.9544], ["H", "2i", 0.2355, 0.5807, 0.8557], ["H", "2i", 0.3249, 0.8336, 0.5605], ["H", "2i", 0.3507, 0.0159, 0.266], ["H", "2i", 0.3739, 0.2279, 0.9445], ["S", "2i", 0.2802, 0.4119, 0.5006]], "relaxed_in": "r²SCAN+rVV10", "starting_structure": "a measured one from the Crystallography Open Database"}}, "values": {"exfoliation_energy_meV_per_Å2": 22.6, "exfoliation_energy_meV_per_atom": 49, "exfoliation_energy_without_relaxing_the_layer_meV_per_Å2": 29.6, "layer_band_gap_eV": 1.01, "layer_gap_is_direct": null, "layer_least_direct_gap_eV": 1.05, "layer_least_direct_gap_at": "Y", "layer_band_gap_hse06_eV": 2.01, "layer_ionisation_energy_eV": 5.0, "layer_electron_affinity_eV": 3.99, "layer_magnetic_order": "antiferromagnetic", "layer_thickness_between_outermost_nuclei_Å": 4.41, "layer_strain_when_freed_percent": {"least": -4.3, "greatest": 8.2}, "layer_spacing_in_the_crystal_Å": 5.19, "shortest_contact_between_layers_Å": 2.28}, "ground_state": {"method": "r²SCAN+rVV10", "program": "dft", "energy_above_hull_meV_per_atom": 455, "magnetic_order": "antiferromagnetic"}, "notes_on_the_results": {"notes": ["The layer changes its shape when it's freed, with atoms moving by up to 2.3 Å.", "The layer's gap comes out indirect, with its valence top at X and its conduction bottom at Y, but by under 0.1 eV, too little for the method to settle.", "In HSE06, by the DFT code, at the same positions and without spin–orbit coupling, the layer's gap is 2.01 eV. The crystal's gap in HSE06 is 2.02 eV."]}, "run_times": {"this_property": ["r²SCAN+rVV10 single point, 5 runs (62 atoms, spin-polarised): from 30 s (36 k-points) to 60 s (6 k-points, cell with vacuum) on 16 vCPUs (AMD EPYC), summing to 3.2 min.", "r²SCAN+rVV10 relaxation in a fixed cell, 9 runs (62 atoms, 6 k-points, spin-polarised, cell with vacuum): from 49 s (6 steps) to 3.1 min (14 steps) on 16 vCPUs (AMD EPYC), summing to 16 min.", "r²SCAN+rVV10 single point with band energies, 3 runs (62 atoms, 4 k-points, spin-polarised, cell with vacuum): from 92 s (bands at 17 k-points) to 5.7 min (bands at 51 k-points) on 16 vCPUs, summing to 10 min.", "HSE06 single point with band energies, 2 runs (62 atoms, bands at 4 k-points, spin-polarised): 93 s (12 k-points) and 3.2 min (2 k-points, cell with vacuum) on 32 vCPUs (AMD EPYC).", "Together these used 10 vCPU-hours."]}}